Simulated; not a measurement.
{"formula": "C7H2Br2FN", "space_group": "P2_1/c", "property": "effective masses", "method": {"name": "r²SCAN+rVV10 without spin–orbit coupling or phonons, as the bare bands' conductivity masses, averaged over each edge's carriers at 300 K", "program": "The DFT code and BoltzTraP2 26.3.1"}, "notes": ["A carrier's mass is the harmonic mean over directions.", "The distance to the next band is the least at one k-point, among the states within 0.1 eV of the edge.", "The remaining notes are on the crystal's structure and ground state.", "In a crystal of molecules, the gap in r²SCAN+rVV10 was typically 35 to 45% narrower than by G₀W₀ in our tests."], "values": {"electron_mass_mₑ": 4.3, "electron_masses_by_direction_mₑ": {"along a": 1.6, "along b": 26, "along c": 33}, "electron_density_of_states_mass_mₑ": 4.7, "effective_density_of_conduction_states_at_300_K_per_cm3": 2.6e+20, "conduction_bottom_at": "Γ", "distance_to_the_next_conduction_band_eV": 0.0, "hole_mass_mₑ": 3.9, "hole_masses_by_direction_mₑ": {"along b": 3.1, "at 4° from c": 3.9, "at 4° from the normal to the bc plane": 5.4}, "hole_density_of_states_mass_mₑ": 3.7, "effective_density_of_valence_states_at_300_K_per_cm3": 1.8e+20, "valence_top_at": "Γ", "distance_to_the_next_valence_band_eV": 0.0}, "structure": {"cell": {"a": 3.919, "b": 17.609, "c": 10.813, "beta": 91.57}, "sites": [["C", "4e", 0.0765, 0.1935, 0.215], ["C", "4e", 0.0937, 0.0577, 0.2477], ["C", "4e", 0.0965, 0.5467, 0.3607], ["C", "4e", 0.1116, 0.684, 0.3942], ["C", "4e", 0.1837, 0.1312, 0.2875], ["C", "4e", 0.1925, 0.6103, 0.4285], ["C", "4e", 0.3817, 0.1426, 0.3974], ["H", "4e", 0.1725, 0.0094, 0.8912], ["H", "4e", 0.1964, 0.7321, 0.4496], ["N", "4e", 0.45, 0.6527, 0.0145], ["Br", "4e", 0.1953, 0.2081, 0.7669], ["Br", "4e", 0.2333, 0.5267, 0.8421], ["F", "4e", 0.3768, 0.5993, 0.5336]], "relaxed_in": "r²SCAN+rVV10", "starting_structure": "a measured one from the Crystallography Open Database"}, "ground_state": {"method": "r²SCAN+rVV10", "program": "dft", "energy_above_hull_meV_per_atom": 340, "magnetic_order": "none"}, "notes_on_the_results": {"notes": ["The remaining notes are on the crystal's structure and ground state.", "Its volume ends 5% smaller than in the measured structure from which it began. The calculation leaves out thermal and zero-point expansion."], "on_the_method": {"known_error": "We have no test on crystals of molecules or on bands as narrow as its electrons' and holes', whose masses depend strongly on the functional, and whose real carriers often hop as small polarons."}}, "run_times": {"this_property": ["r²SCAN+rVV10 single point with band energies, 6 runs (52 atoms, 12 k-points): from 36 s (bands at 70 k-points) to 3.1 min (bands at 320 k-points) on 16 vCPUs (Intel Xeon), summing to 8.9 min.", "BoltzTraP2, band interpolation and Boltzmann transport (52 atoms, 12 bands, 448 irreducible k-points): 9 s on 4 vCPUs (AMD EPYC).", "Together these used 2.4 vCPU-hours."]}}